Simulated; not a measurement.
{"formula": "CaAg2PuS4", "space_group": "I-4m2", "property": "Bader charges", "method": {"name": "r²SCAN, with Bader's analysis of the density", "program": "our DFT code", "known_error": "In our tests on over 100 crystals, our DFT code's and VASP's mean charges of an element differed by 0.01 e in the median, and by about 0.3 e at most, in perchlorates, where our DFT code's match a calculation with all the electrons."}, "notes": ["A Bader charge is not an oxidation state: in a salt it's usually smaller, and in an alloy it also counts how the atoms share the space.", "Our own script averages the atoms' charges, and gives any maximum of the density on a bond between two like atoms of a non-metal or metalloid to those atoms.", "Electrons between the atoms, as in an electride, count as an atom's unless the density has a maximum there.", "The values leave out spin–orbit coupling.", "The remaining notes are on the crystal's structure and ground state.", "A partly filled 5f shell has several states in r²SCAN, and a calculation can end in one that is up to 0.1 eV per atom above the lowest, with another gap and another ranking of the magnetic orders.", "r²SCAN puts the filled 5f levels of plutonium too high and the empty ones too low, which can close a gap, and then makes its magnetic order unreliable.", "r²SCAN can give a metal moments that are too large, or that the real one lacks, and can choose the wrong order."], "caution": "The crystal's structure or ground state is in some doubt; see the notes after the results.", "structure": {"cell": {"a": 5.456, "c": 11.703}, "sites": [["Ag", "2a", 0, 0, 0], ["Ag", "2c", 0, 0.5, 0.25], ["Ca", "2b", 0, 0, 0.5], ["Pu", "2d", 0, 0.5, 0.75], ["S", "4e", 0, 0, 0.2576], ["S", "4f", 0, 0.5, 0.5178]], "relaxed_in": "r²SCAN", "starting_structure": "a calculated one from the Alexandria database"}, "values": {"mean_charges_e": {"Ag": 0.5, "Ca": 1.5, "Pu": 1.94, "S": -1.11}, "mean_basin_volumes_Å3": {"Ag": 19.6, "Ca": 12.6, "Pu": 19.0, "S": 25.8}}, "ground_state": {"method": "r²SCAN", "program": "our DFT code", "energy_above_hull_meV_per_atom": 33, "magnetic_order": "ferromagnetic", "kind_of_order_is_decided_in_this_method": false}, "notes_on_the_results": {"notes": ["The remaining notes are on the crystal's structure and ground state.", "The ground state's moments on plutonium are the spins alone, without the orbital moments that spin–orbit coupling brings. The real moments on plutonium, and their order, may be quite different, or they may vanish.", "The magnetic order is undecided, since the lowest states are too close to rank with confidence.", "A distortion to a lower symmetry strains the crystal by up to 0.8% and shifts atoms by up to 0.05 Å, which is averaged out in the structure that is given."]}, "run_times": {"this_property": ["Our DFT code, r²SCAN single point with Bader charges (16 atoms, 280 k-points, spin-polarised): 5.6 min on 16 vCPUs (Intel Xeon)."]}}